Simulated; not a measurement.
{"material": "amorphous Hf₀.₉Sc₀.₁O₁.₉₅ on GaN", "family": "amorphous insulators on GaN and silicon carbide", "design": {"channel": "GaN", "host": "Hf", "guest": "Sc", "share": 0.1, "nitrogen": 0}, "what": "one cell of amorphous Hf₀.₉Sc₀.₁O₁.₉₅", "formula": "Hf32Sc4O70", "method": "Quenched from the melt with the learned potential PET-MAD, which also gave the vibrations, and relaxed with its cell in r²SCAN (our DFT code). The gap with vibrations is from one snapshot, so its difference from the gap at rest is noisy. A gap is at Γ. It passes over one filled level for every 20 anions, and up to as many empty ones that are spread over fewer than ten atoms. The optical permittivity is from r²SCAN in VASP.", "check_against_measurements": {"summary": "Barriers for holes were compared with 18 photoemission values from three groups, mostly of simple oxides on GaN. A change of insulator within one group's values was 0.63 eV off, against 1.03 eV for predicting no change, but among the metal oxides alone it was hardly better than predicting no change. Barriers for electrons failed the same check (1.6 eV off, no better than no change), and oxynitrides, the interface's own dipole and the other properties are unchecked.", "properties": {"barrier for holes": {"bar": "missed, with an error in a change of 0.63 eV, where 0.5 was allowed and predicting no change gives 1.03", "least_change_taken_as_resolved": "0.65 eV"}}, "failed": {"barrier for electrons": "an error in a change of 1.63 eV, against a bar of 0.50 and 1.60 for predicting no change"}}, "known_limit": "Against 12 measured cases on GaN and SiC, ten of this method's conduction edges were within about 0.8 eV, as often high as low. MgO's was about 3 eV too low, and that of an oxide of Al and Ti 1.5 eV too high. So a change in the barrier for electrons between insulators was no better than predicting none.", "caveats": ["By our own rule, a cell is partly crystallised if its cations' strongest Bragg peak is over half a perfect crystal's. Glassy ones have 0.15 to 0.4 of it, and some lie between.", "The hybrid's gaps of these glasses can miss those of real films by about 2 eV either way. Silica's is 9.9 eV against a measured 8.9 (Afanas'ev and Stesmans, 2000), and MgO's barriers on GaN are 2.3 eV for holes and 0.1 for electrons, against a measured 1.2 and 2.8 (Supardan and colleagues, 2019)."], "quench_ps": 13.8, "partly_crystallised": false, "density_g_cm3": 8.221, "optical_permittivity_zz": 3.975, "gap_ev": {"r2scan": 4.577, "hse06": 5.692, "dielectric_dependent_pbe0": 6.465, "dielectric_dependent_pbe0_with_vibrations": 6.257}, "cations": {"Hf": {"anions_around": 6.281, "median_bond_angstrom": 2.098}, "Sc": {"anions_around": 6.0, "median_bond_angstrom": 2.099}}, "largest_force_left_ev_angstrom": 0.038, "structure_from_learned_potential": {"lattice_angstrom": [[11.216, 0.0, 0.0], [0.0, 11.216, 0.0], [0.0, 0.0, 11.216]], "sites_fractional": [["O", 0.6188, 0.3981, 0.8732], ["Hf", 0.7708, 0.7567, 0.9051], ["Hf", 0.6539, 0.0639, 0.4927], ["Sc", 0.1097, 0.0865, 0.5523], ["Hf", 0.9393, 0.2206, 0.0682], ["Hf", 0.6012, 0.3282, 0.0731], ["O", 0.4295, 0.5111, 0.7024], ["O", 0.2895, 0.7883, 0.8541], ["O", 0.0615, 0.9276, 0.4482], ["O", 0.0502, 0.2781, 0.5023], ["O", 0.9796, 0.4216, 0.775], ["O", 0.5455, 0.1997, 0.1935], ["O", 0.8385, 0.0756, 0.0912], ["Hf", 0.124, 0.8673, 0.8229], ["O", 0.9525, 0.2645, 0.2339], ["Hf", 0.8056, 0.6091, 0.5613], ["Hf", 0.6381, 0.7659, 0.381], ["Hf", 0.8821, 0.0122, 0.7349], ["Hf", 0.5657, 0.5596, 0.8024], ["Hf", 0.337, 0.0827, 0.738], ["O", 0.5212, 0.7336, 0.746], ["O", 0.2234, 0.02, 0.8611], ["O", 0.6731, 0.058, 0.676], ["O", 0.9749, 0.6659, 0.5129], ["O", 0.1728, 0.5596, 0.9206], ["Hf", 0.2728, 0.4326, 0.188], ["Hf", 0.8839, 0.9261, 0.3876], ["O", 0.6955, 0.7657, 0.5581], ["O", 0.7832, 0.3087, 0.7398], ["Sc", 0.2098, 0.1543, 0.9886], ["O", 0.954, 0.7287, 0.1477], ["O", 0.8011, 0.8632, 0.0373], ["O", 0.4803, 0.2101, 0.7186], ["O", 0.0762, 0.0785, 0.091], ["O", 0.4083, 0.7668, 0.0848], ["Hf", 0.6174, 0.8758, 0.6968], ["O", 0.6142, 0.6785, 0.9494], ["Hf", 0.6464, 0.2068, 0.796], ["Hf", 0.4581, 0.8083, 0.9107], ["O", 0.4857, 0.0962, 0.3909], ["O", 0.7772, 0.0919, 0.8606], ["O", 0.4645, 0.7729, 0.3725], ["O", 0.8705, 0.4397, 0.5204], ["Hf", 0.2758, 0.6151, 0.7821], ["Hf", 0.729, 0.5287, 0.2534], ["O", 0.5297, 0.9324, 0.548], ["O", 0.8604, 0.606, 0.9365], ["O", 0.6718, 0.5005, 0.0833], ["O", 0.0365, 0.7725, 0.946], ["Hf", 0.031, 0.6098, 0.0262], ["O", 0.1449, 0.6, 0.1704], ["O", 0.3512, 0.3068, 0.2867], ["O", 0.2089, 0.3402, 0.0513], ["O", 0.1536, 0.418, 0.3307], ["O", 0.5537, 0.9612, 0.1109], ["O", 0.787, 0.3072, 0.01], ["O", 0.9714, 0.9669, 0.2447], ["Hf", 0.975, 0.9114, 0.0671], ["O", 0.6565, 0.2351, 0.4752], ["Hf", 0.3579, 0.3428, 0.6783], ["Hf", 0.5038, 0.5999, 0.0919], ["O", 0.6332, 0.3846, 0.2716], ["O", 0.692, 0.5849, 0.4247], ["O", 0.7995, 0.8419, 0.7483], ["Hf", 0.9343, 0.3198, 0.6389], ["O", 0.1578, 0.8578, 0.1441], ["O", 0.2486, 0.2119, 0.6102], ["O", 0.2975, 0.0888, 0.1383], ["O", 0.9793, 0.9715, 0.8863], ["O", 0.406, 0.3469, 0.5032], ["O", 0.2914, 0.7559, 0.5616], ["Hf", 0.1124, 0.778, 0.5518], ["Hf", 0.2797, 0.7473, 0.2223], ["Hf", 0.134, 0.3795, 0.8819], ["O", 0.9827, 0.1492, 0.6785], ["O", 0.8375, 0.0258, 0.5285], ["O", 0.4536, 0.9568, 0.7846], ["O", 0.6263, 0.6736, 0.2204], ["O", 0.214, 0.4477, 0.7252], ["O", 0.2828, 0.251, 0.8392], ["O", 0.4496, 0.423, 0.0838], ["O", 0.7384, 0.5712, 0.7299], ["O", 0.6307, 0.8923, 0.8885], ["O", 0.0507, 0.2248, 0.9217], ["Hf", 0.4504, 0.0499, 0.216], ["Hf", 0.8277, 0.4338, 0.8854], ["Hf", 0.3718, 0.8864, 0.4802], ["Sc", 0.238, 0.2886, 0.4314], ["O", 0.2685, 0.9907, 0.5975], ["O", 0.9832, 0.4317, 0.0024], ["O", 0.0431, 0.9165, 0.668], ["O", 0.9077, 0.5174, 0.2779], ["O", 0.3136, 0.9239, 0.3054], ["O", 0.8456, 0.7576, 0.3533], ["Hf", 0.1558, 0.0152, 0.2463], ["Hf", 0.5193, 0.2821, 0.3698], ["O", 0.3705, 0.5856, 0.2204], ["O", 0.6969, 0.9424, 0.3578], ["Hf", 0.6906, 0.0203, 0.0113], ["O", 0.1281, 0.7066, 0.72], ["Hf", 0.0036, 0.6667, 0.304], ["Sc", 0.9837, 0.3706, 0.3624], ["O", 0.161, 0.7266, 0.3681], ["O", 0.5879, 0.1733, 0.9635], ["O", 0.4183, 0.6048, 0.9141], ["O", 0.1811, 0.1265, 0.3828]]}, "structure_after_r2scan": {"lattice_angstrom": [[11.028, 0.175, 0.311], [0.175, 11.34, -0.096], [0.311, -0.096, 11.337]], "sites_fractional": [["O", 0.6224, 0.4069, 0.8796], ["Hf", 0.7689, 0.7569, 0.8923], ["Hf", 0.6609, 0.0662, 0.494], ["Sc", 0.1032, 0.0858, 0.5484], ["Hf", 0.9283, 0.2017, 0.0762], ["Hf", 0.606, 0.3269, 0.0756], ["O", 0.4348, 0.5104, 0.7025], ["O", 0.2866, 0.7867, 0.8632], ["O", 0.0719, 0.9194, 0.4376], ["O", 0.0439, 0.2664, 0.4995], ["O", 0.9806, 0.4114, 0.7839], ["O", 0.5714, 0.2002, 0.1978], ["O", 0.8244, 0.0619, 0.0921], ["Hf", 0.1243, 0.8688, 0.8182], ["O", 0.9448, 0.2562, 0.2362], ["Hf", 0.8082, 0.6125, 0.5488], ["Hf", 0.6408, 0.7657, 0.3799], ["Hf", 0.8777, 0.0091, 0.7322], ["Hf", 0.5714, 0.5589, 0.7968], ["Hf", 0.3341, 0.0909, 0.7388], ["O", 0.5206, 0.7348, 0.7513], ["O", 0.2134, 0.0208, 0.8549], ["O", 0.6758, 0.0598, 0.6763], ["O", 0.9833, 0.6629, 0.5125], ["O", 0.1737, 0.5563, 0.9262], ["Hf", 0.2722, 0.4291, 0.1862], ["Hf", 0.8902, 0.9118, 0.3932], ["O", 0.684, 0.7668, 0.5552], ["O", 0.7781, 0.3103, 0.7407], ["Sc", 0.2016, 0.1498, 0.9875], ["O", 0.9546, 0.7301, 0.1569], ["O", 0.7882, 0.8561, 0.0318], ["O", 0.4818, 0.2165, 0.7136], ["O", 0.0666, 0.0585, 0.0829], ["O", 0.4236, 0.7643, 0.0903], ["Hf", 0.6084, 0.8784, 0.6959], ["O", 0.6188, 0.6729, 0.9437], ["Hf", 0.6431, 0.2093, 0.7975], ["Hf", 0.4532, 0.8062, 0.9156], ["O", 0.4824, 0.1021, 0.3947], ["O", 0.7671, 0.0903, 0.8619], ["O", 0.4648, 0.7898, 0.3636], ["O", 0.8729, 0.4395, 0.5267], ["Hf", 0.2806, 0.6111, 0.7924], ["Hf", 0.7335, 0.5295, 0.2507], ["O", 0.5302, 0.9469, 0.5517], ["O", 0.8689, 0.6137, 0.9257], ["O", 0.6888, 0.496, 0.077], ["O", 0.0504, 0.7783, 0.956], ["Hf", 0.0277, 0.6138, 0.0283], ["O", 0.1276, 0.5673, 0.1687], ["O", 0.3587, 0.287, 0.2769], ["O", 0.2108, 0.3391, 0.0527], ["O", 0.1538, 0.406, 0.334], ["O", 0.528, 0.9807, 0.1087], ["O", 0.7888, 0.2965, 0.0088], ["O", 0.9613, 0.964, 0.2461], ["Hf", 0.9574, 0.9053, 0.0693], ["O", 0.6641, 0.2344, 0.4666], ["Hf", 0.359, 0.3461, 0.6679], ["Hf", 0.5108, 0.5968, 0.0881], ["O", 0.6268, 0.3969, 0.269], ["O", 0.6882, 0.585, 0.4215], ["O", 0.7941, 0.8436, 0.7376], ["Hf", 0.9336, 0.3209, 0.6447], ["O", 0.1752, 0.8455, 0.173], ["O", 0.2467, 0.2248, 0.6066], ["O", 0.2793, 0.0967, 0.1359], ["O", 0.9645, 0.9593, 0.8804], ["O", 0.4045, 0.3566, 0.4935], ["O", 0.2999, 0.7917, 0.537], ["Hf", 0.1238, 0.7741, 0.5438], ["Hf", 0.3149, 0.7602, 0.2475], ["Hf", 0.133, 0.3785, 0.8903], ["O", 0.9768, 0.1482, 0.6815], ["O", 0.8444, 0.0248, 0.5254], ["O", 0.4471, 0.9614, 0.7866], ["O", 0.6299, 0.6716, 0.2185], ["O", 0.2174, 0.4485, 0.7352], ["O", 0.2757, 0.2461, 0.8387], ["O", 0.4522, 0.4239, 0.0845], ["O", 0.7415, 0.5823, 0.7202], ["O", 0.6223, 0.8921, 0.8895], ["O", 0.0455, 0.2268, 0.9357], ["Hf", 0.4326, 0.0845, 0.2177], ["Hf", 0.8275, 0.4372, 0.9013], ["Hf", 0.3774, 0.9288, 0.4706], ["Sc", 0.239, 0.28, 0.4278], ["O", 0.2674, 0.0102, 0.5998], ["O", 0.9754, 0.4405, 0.0085], ["O", 0.0455, 0.9136, 0.6616], ["O", 0.9086, 0.5119, 0.2907], ["O", 0.3255, 0.9456, 0.2994], ["O", 0.8475, 0.7444, 0.3649], ["Hf", 0.1491, 0.0075, 0.243], ["Hf", 0.5286, 0.286, 0.3693], ["O", 0.3679, 0.5857, 0.2177], ["O", 0.7043, 0.9379, 0.3637], ["Hf", 0.6754, 0.0192, 0.0097], ["O", 0.1487, 0.7085, 0.7117], ["Hf", 0.0187, 0.6518, 0.3012], ["Sc", 0.9788, 0.3614, 0.3655], ["O", 0.1747, 0.7037, 0.3676], ["O", 0.5762, 0.1813, 0.9644], ["O", 0.4203, 0.6047, 0.9178], ["O", 0.1839, 0.1184, 0.3824]]}, "run_times": ["r²SCAN and HSE06 on the channel's crystal in our DFT code (4 atoms): 11 s on 16 vCPUs (Intel Xeon).", "melt, quench and vibrations of the glass with PET-MAD, 6 runs (106 atoms): 2,211 to 2,326 s each on 4 vCPUs (AMD EPYC).", "r²SCAN relaxation of the glass in our DFT code, 6 runs (106 atoms): 157 to 809 s each on 16 vCPUs (AMD EPYC, Intel Xeon).", "levels of the glass in our DFT code, once with HSE06 and twice with dielectric-dependent PBE0, 6 runs (106 atoms): 526 to 819 s each on 16 vCPUs (AMD EPYC, Intel Xeon).", "melt and quench of the insulator on the channel with PET-MAD, 10 runs (283 atoms): 843 to 2,110 s each on 16 vCPUs (AMD EPYC, Intel Xeon).", "r²SCAN relaxation of the stack in our DFT code, 10 runs (373 atoms): 414 to 1,133 s each on 16 vCPUs (AMD EPYC, Intel Xeon)."]}